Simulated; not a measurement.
{"formula": "Bi2SnF8", "space_group": "C2/m", "property": "refractive index and optical absorption", "method": {"name": "r²SCAN by independent particles, moved to HSE06's gap, without excitons, local fields, phonons or spin–orbit coupling", "program": "dft", "known_error": "In our tests on 54 crystals with direct gaps over 1.2 eV, it missed the refractive index measured below the gap by 3% on average, while Abbe numbers were about a quarter too high, and absorption near the edge was often only half the measured."}, "notes": ["If p, d or f levels of Bi form a band edge, spin–orbit coupling mixes them, which can brighten a weak or forbidden transition, though not one that parity forbids, and can shrink the spread between polarisations.", "The onsets share the error of HSE06's gap. In our tests on 56 compounds of Tl, Pb or Bi, HSE06 without spin–orbit coupling missed the measured gap by 0.5 eV on average, and was usually too wide.", "Coordinates of k are in the reciprocal axes of the conventional cell.", "The remaining notes are on the crystal's structure and ground state.", "Without spin–orbit coupling, the gap in r²SCAN of a compound of Pb, Bi or Po can be far wider than the real one, as it is in PbTe and Bi₂Te₃.", "With spin–orbit coupling a gap in r²SCAN is usually too narrow, so it needn't be nearer the real one than the gap without."], "caution": "Some of these results are doubtful; see the notes after them.", "structure": {"cell": {"a": 7.122, "b": 10.517, "c": 4.349, "beta": 103.3}, "sites": [["Bi", "4g", 0, 0.3192, 0], ["Sn", "2c", 0, 0, 0.5], ["F", "4h", 0, 0.2386, 0.5], ["F", "4i", 0.359, 0, 0.6867], ["F", "8j", 0.1873, 0.1364, 0.0811]], "relaxed_in": "r²SCAN", "starting_structure": "a calculated one from the Alexandria database"}, "values": {"refractive_index_at_long_wavelengths": 1.86, "electronic_permittivity": 3.45, "refractive_index_at_589_nm": 1.89, "refractive_index_at_589_nm_by_polarisation": {"at 25° from c": 1.88, "along b": 1.9, "at 12° from a": 1.9}, "birefringence_at_long_wavelengths": 0.029, "birefringence_at_589_nm": 0.028, "abbe_number": 33, "onset_of_direct_absorption_at_1_per_μm_eV": 5.67, "onset_above_band_gap_eV": 0.37, "onset_of_direct_absorption_at_10_per_μm_eV": 5.86, "direct_absorption_at_589_nm_per_μm": 0, "efficiency_of_an_ideal_solar_cell_0.5_μm_thick_by_direct_absorption_percent": 0.0}, "ground_state": {"method": "r²SCAN", "program": "dft", "energy_above_hull_meV_per_atom": 73, "magnetic_order": "none"}, "notes_on_the_results": {"notes": ["Every transition is moved up by 0.86 eV, which makes the least direct gap 5.66 eV, as in HSE06. The band gap in HSE06 is 5.30 eV, and without phonons nothing is absorbed between the two.", "The transition across r²SCAN's least direct gap, at a point near k = (0.5, 0.06, −0.43), is weak: its Kane energy 2|p|²/m is 0.34 eV, as a mean over polarisations. The first transition at that point whose mean Kane energy is 1 eV or more lies 0.44 eV higher.", "Some polarisation reaches 1 per μm at 5.66 eV, and at 5.80 eV all of them do, a spread of 0.14 eV. The first polarisation lies nearly perpendicular to the ab plane and the last along a, 84° apart.", "Up to 13 eV, the mean ε₂, smoothed, has peaks of 4.3 at 6.8 eV and 5.9 at 8.5 eV.", "Spin–orbit coupling, which is left out, narrows the least direct gap by 0.66 eV, and may move the onsets by as much."]}, "run_times": {"this_property": ["HSE06 single point with band energies (11 atoms, 36 k-points, bands at 6 k-points): 23 s on 16 vCPUs (AMD EPYC).", "r²SCAN single point with independent-particle optics, 2 runs (11 atoms, 120 k-points): 13 s (1 k-point for the optics, 22 empty bands) and 2.7 min (35 empty bands) on 4 vCPUs (AMD EPYC).", "Together these used 18 vCPU-minutes."]}}